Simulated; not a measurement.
{"formula": "NiRh4CuGa2", "space_group": "P4/mmm", "property": "orbital make-up of the electronic states", "method": {"name": "r²SCAN, with Löwdin's projections of the states", "program": "our DFT code", "known_error": "In our tests on 61 crystals, our DFT code and VASP agreed within 0.05 eV on a centre and 1 point on a share nine times in ten, but another choice of orbitals often changes a share by 10 to 60% of itself, and typically moves a centre by 0.1 eV, or by 0.3 for an early metal's d and 0.7 for a metal's p."}, "notes": ["Our DFT code projects the states on free atoms' orbitals, made orthogonal by Löwdin's method, and our own script averages over energy, so counts and shares are approximate.", "A shell's centre is the mean energy of the middle 80% of its filled states, over all its element's atoms, and its marks are the means around their 10% and 90% points. Its count includes its share of the bonds, so a formally empty shell has one too.", "Energies are from the Fermi level, and states are counted down to −12 eV, or −17 for Ga 4s and Ga 4p. A shell may have gaps between its marks, so its centre is a mean and needn't be a level. Weight in a distant band can pull a mark far out, and the centre too.", "Densities of states are of both spins, and are converged to about 5%, except beside narrow peaks and in dips. Those at the Fermi level are averaged over about 0.1 eV, so beside a steep edge they take in its tail.", "The rest of the states lies in shells that aren't named, such as most elements' outer s, or in no orbital, as between the atoms. Most metals' empty p shells aren't projected on, so their neighbours' counts and shares take in part of that weight.", "The remaining notes are on the crystal's structure and ground state.", "r²SCAN can give a metal moments that are too large, or that the real one lacks, and can choose the wrong order."], "structure": {"cell": {"a": 4.189, "c": 5.939}, "sites": [["Ni", "1a", 0, 0, 0], ["Rh", "4i", 0, 0.5, 0.2474], ["Cu", "1d", 0.5, 0.5, 0.5], ["Ga", "1b", 0, 0, 0.5], ["Ga", "1c", 0.5, 0.5, 0]], "relaxed_in": "r²SCAN", "starting_structure": "a calculated one from the Open Quantum Materials Database"}, "values": {"filled_shells": {"Ni 3d": {"electrons_per_atom": 8.6, "centre_eV": -2.43, "lower_mark_eV": -4.3, "upper_mark_eV": -0.9}, "Rh 4d": {"electrons_per_atom": 8.4, "centre_eV": -2.54, "lower_mark_eV": -4.8, "upper_mark_eV": -0.6}, "Cu 3d": {"electrons_per_atom": 9.7, "centre_eV": -2.41, "lower_mark_eV": -4.0, "upper_mark_eV": -0.8}, "Ga 4s": {"electrons_per_atom": 1.2, "centre_eV": -7.23, "lower_mark_eV": -8.8, "upper_mark_eV": -2.2}, "Ga 4p": {"electrons_per_atom": 2.2, "centre_eV": -3.91, "lower_mark_eV": -6.1, "upper_mark_eV": -1.2}}, "states_at_the_fermi_level_per_eV_per_atom": 0.47, "mean_states_per_eV_per_atom_in_ranges_from_the_fermi_level": {"−1.5 to 0 eV": 1.3, "−0.3 to 0 eV": 0.7, "0 to 0.3 eV": 0.48, "0 to 1.5 eV": 0.4}, "shares_at_the_fermi_level_percent": {"Rh 4d": 67, "Ni 3d": 11, "Cu 3d": 10, "Ga 4p": 5, "Ga 4s": 2, "the rest": 5}, "states_at_the_fermi_level_per_eV_per_atom_of_its_element": {"Ni 3d": 0.41, "Rh 4d": 0.63, "Cu 3d": 0.38, "Ga 4s": 0.03, "Ga 4p": 0.1}}, "ground_state": {"method": "r²SCAN", "program": "our DFT code", "energy_above_hull_meV_per_atom": 9, "magnetic_order": "ferromagnetic"}, "notes_on_the_results": {"notes": ["Within 1.5 eV of the Fermi level the density of states, per eV and atom and averaged over about 0.1 eV, is highest (2.38) at the lower end of that range. Within 1.5 eV of the Fermi level it is lowest (0.18) at +0.90 eV."]}, "run_times": {"this_property": ["Our DFT code, r²SCAN single point with density of states (8 atoms, 486 k-points, 2,816-point k-mesh for the density of states, spin-polarised): 34 s on 16 vCPUs (AMD EPYC)."]}}